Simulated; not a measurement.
{"material": "amorphous Nb₂O₅", "defect": "Sc in place of Nb", "method": "These results are calculated by density functional theory, in the hybrid HSE06 unless a key names another functional. The film is modelled by 6 periodic cells, with no surface, which were chosen from 8 for a low energy and a wide gap. First the learned potential PET-MAD-S 1.6 quenched them from the melt at about 60 K/ps, with springs to keep hot anions from pairing. r²SCAN then aged each by keeping whichever of over 100 local disturbances lowered it, and r²SCAN+rVV10 relaxed it to zero stress. Plain r²SCAN then relaxed its atoms once more. Each site is a random Nb atom of a cell. The film only relaxes about the defect, and isn't melted or annealed with it, so an impurity that was there during growth may be bonded otherwise. Our plane-wave PAW DFT code relaxed each charge at fixed volume and spin, first in r²SCAN (500 eV) from distorted starts and from the neighbouring charges' structures, and then in HSE06 (450 eV) from the best of those, at Γ. Spin–orbit coupling and zero-point motion are left out. Charged cells have Kumagai and Oba's correction, and vertical levels that of Gake et al., both in our own code, with the film's dielectric constants from perturbation theory in r²SCAN, at Γ in one to three of its cells.", "known_error": "In our tests, mostly on vacancies, H and main-group guests in oxides and nitrides, a site's thermodynamic level in HSE06 moved by 0.05 eV in VASP at the same structures (root mean square), by 0.2 in a cell four times as large, and by 0.2 with 60% more starts, which moved a mean of six sites by 0.1. Most hardly moved, and a few by 1 eV or more. Those starts moved HSE06's vertical levels by 0.4 eV, and formation energies in both HSE06 and r²SCAN by 0.2, apart from two sites in Si₃N₄. Where we compared them, HSE06's gaps of such cells lay from about 1.5 eV under measured ones (SiO₂ and AlN) to about 1 over (Nb₂O₅), so whether a level near an edge is in a real film's gap isn't settled.", "check_against_measurements": "In HSE06, eleven vertical levels in amorphous oxides were 0.9 eV from measured absorption, photoemission and detrapping energies (root mean square), which misses our bar of 0.6, though an absorption also has the attraction that these leave out. The error in a change was 1.2 eV, against 2.1 for predicting none. HSE06's thermodynamic levels in two silicate glasses failed against redox potentials in melts: under 80% of pairs were in order, and changes were worse than predicting none. A melt compensates each charge and these cells don't, and the errors follow the defect's charge, by about 1 eV for each unit.", "warnings": ["Some of these results are doubtful; see the notes after them."], "definitions": "A level is the Fermi level at which two relaxed charges are equal in energy, whatever barrier lies between them. A vertical level keeps the atoms of its first charge, and has no attraction between electron and hole. Each method's edges are its own highest filled and lowest empty levels of the same cell with nothing added. They can be tail states, and they and the film's own traps can lie on the miscoordinated atoms that a fast quench leaves. U is the level at which a charge gains an electron less that at which it loses one. It is given only at sites where every carrier is on or beside the defect, and the spin on the Sc changes in both steps with no bond between anions made or broken, so its mean needn't be the difference of the mean levels. A carrier counts as spread if under about half of it lies in a sphere of 15 atoms' volume. So small a cell can't hold a shallow, hydrogen-like state. A state with no unpaired electron is spin-restricted. Each method has its own state of each charge, which is the lowest that it found, except that one with a spread carrier has to be 0.7 eV lower to count, and one with a carrier trapped elsewhere 0.5 eV. Charges that weren't tried can be lower, as the film itself can trap further carriers. A bond is any contact within 0.45 Å of the covalent radii's sum that no third atom bridges at over 80°. Formation energies have the Fermi level at the method's own valence edge, and exchange atoms with hcp Sc and bcc Nb. They leave out what the glass itself gained, where undoing the defect shows a gain. If the Sc held all the change, its formal valence would be the charge plus 5. An atom's spin or share is that in its Voronoi cell.", "charges_tried": ["0", "−1", "−2"], "site": "2 of 6", "place_angstrom": [8.82, 2.01, 4.93], "bonds_of_the_Nb_that_was_there_in_r2scan": "O at 1.87, O at 1.92, O at 1.95, O at 2.05, O at 2.05, O at 2.05 Å", "the_host_cells_atoms_by_number_of_bonds_in_r2scan": {"Nb": {"4": 1, "5": 5, "6": 20, "7": 4}, "O": {"2": 50, "3": 23, "4": 2}}, "structure_before_relaxing_made_from_the_r2scan_host": {"lattice_angstrom": [[11.391, -0.51, 0.042], [-0.488, 11.584, 0.526], [0.043, 0.534, 10.915]], "positions_angstrom": {"Nb1": [5.26, 10.96, 2.83], "Nb2": [8.76, 9.0, 11.28], "Nb3": [1.95, 8.01, 8.81], "Nb4": [6.69, 5.4, 1.23], "Nb5": [4.83, 7.76, 6.17], "Nb6": [0.37, 0.76, 4.22], "Nb7": [-0.12, 10.13, 8.88], "Nb8": [10.24, 8.6, 3.94], "Nb9": [6.65, 6.08, 8.39], "Nb10": [3.52, 9.68, 0.13], "Nb11": [10.43, 5.07, 1.25], "Nb12": [1.67, 3.04, 1.54], "Nb13": [6.79, 10.19, 5.58], "Nb14": [8.67, 8.37, 7.57], "Nb15": [6.38, 10.34, 8.86], "Nb16": [2.92, 10.44, 4.98], "Nb17": [6.58, 2.56, 7.84], "Nb18": [9.64, 4.57, 8.52], "Nb19": [7.45, 6.84, 4.54], "Nb20": [3.63, 2.32, 9.85], "Nb21": [2.87, 5.06, 4.37], "Nb22": [0.56, 8.46, 0.79], "Nb23": [5.5, 2.83, 3.35], "Nb24": [8.36, 11.47, 2.32], "Nb25": [11.1, 1.34, 9.71], "Nb26": [10.67, 5.27, 5.07], "Nb27": [3.59, 5.12, 7.64], "Nb28": [3.33, 1.75, 6.16], "Nb29": [3.07, 6.44, 1.17], "O30": [2.12, 3.67, 3.23], "O31": [10.57, 5.36, 3.07], "O32": [6.5, 6.59, 6.31], "O33": [5.41, 2.52, 9.53], "O34": [3.23, 4.17, 9.18], "O35": [8.13, 2.49, 6.68], "O36": [4.93, 9.71, 1.4], "O37": [3.04, 1.72, 8.12], "O38": [1.25, 2.47, 10.36], "O39": [4.11, 1.92, 4.41], "O40": [6.8, 0.62, 8.24], "O41": [-0.38, 12.03, 8.93], "O42": [7.72, 4.2, 8.6], "O43": [3.11, 11.46, 6.59], "O44": [9.39, 8.85, 9.34], "O45": [6.4, 5.88, 10.19], "O46": [10.06, 7.05, 0.84], "O47": [3.05, 3.86, 6.32], "O48": [1.02, 10.76, 4.89], "O49": [2.6, 4.69, 0.88], "O50": [3.16, 7.76, 10.23], "O51": [10.87, 7.31, 5.12], "O52": [7.07, 10.4, 3.59], "O53": [5.46, 1.19, 2.3], "O54": [9.95, 3.49, 4.77], "O55": [3.2, 8.7, 5.53], "O56": [7.1, 2.83, 4.18], "O57": [0.13, 9.07, 2.55], "O58": [0.27, 8.11, 9.55], "O59": [9.91, 10.48, 4.14], "O60": [1.52, 9.55, 7.83], "O61": [5.31, 2.24, 6.65], "O62": [1.63, 9.46, -0.65], "O63": [8.53, 4.79, 1.21], "O64": [10.33, 0.9, 5.34], "O65": [8.23, 8.64, 5.63], "O66": [2.51, 8.48, 1.42], "O67": [8.92, 9.64, 1.8], "O68": [7.43, 10.2, 10.33], "O69": [8.78, 7.67, 3.35], "O70": [0.76, 1.55, 2.6], "O71": [7.28, 0.09, 0.97], "O72": [0.87, 6.56, 0.96], "O73": [1.09, 5.4, 5.1], "O74": [6.99, 8.11, 8.61], "O75": [4.61, 4.4, 3.96], "O76": [5.0, 10.75, 4.81], "O77": [10.25, 2.72, 8.81], "O78": [8.63, 6.44, 7.97], "O79": [8.7, 5.75, 5.27], "O80": [7.81, 10.2, 7.48], "O81": [2.1, 6.42, 7.87], "O82": [5.89, 3.76, 1.67], "O83": [7.66, 0.34, 5.22], "O84": [1.57, 1.62, 5.44], "O85": [11.38, 3.4, 1.16], "O86": [4.6, 9.93, 9.5], "O87": [5.85, 8.23, 4.63], "O88": [6.75, 5.88, 3.15], "O89": [10.29, 5.29, 10.01], "O90": [3.28, 10.69, 3.16], "O91": [3.26, 12.01, 11.03], "O92": [10.66, 4.99, 7.04], "O93": [3.22, 2.21, 0.83], "O94": [5.49, 4.56, 7.73], "O95": [4.72, 6.9, 8.0], "O96": [9.01, 1.27, 3.03], "O97": [2.77, 6.39, 3.11], "O98": [7.49, 7.8, 11.74], "O99": [4.89, 6.36, 1.27], "O100": [3.78, 6.2, 5.74], "O101": [10.0, 0.47, 0.26], "O102": [10.79, 9.83, 10.94], "O103": [10.41, 9.2, 7.25], "O104": [5.49, 9.49, 6.96], "Sc105": [8.82, 2.01, 4.93]}}, "gap_in_hse06_ev": 4.24, "gap_in_r2scan_ev": 3.14, "levels": [{"charges": "0/−1", "above_valence_edge_in_hse06_ev": 2.65, "below_conduction_edge_in_hse06_ev": 1.6, "above_valence_edge_in_r2scan_ev": 1.74, "notes_on_hse06": ["Here a carrier lies mainly on the film's atoms beyond the defect's first neighbours at charge 0, in a trap that the film has anyway or that the defect made."]}, {"charges": "−1/−2", "above_valence_edge_in_hse06_ev": 1.28, "below_conduction_edge_in_hse06_ev": 2.96, "above_valence_edge_in_r2scan_ev": 0.58, "notes_on_hse06": ["Here the spin changes on the atoms beside the Sc, and hardly on the Sc itself."]}, {"charges": "0/−2", "above_valence_edge_in_hse06_ev": 1.96, "below_conduction_edge_in_hse06_ev": 2.28, "above_valence_edge_in_r2scan_ev": 1.16, "notes_on_hse06": ["Here a carrier lies mainly on the film's atoms beyond the defect's first neighbours at charge 0, in a trap that the film has anyway or that the defect made."]}], "vertical_levels": [{"from_charge": "−1", "to_charge": "−2", "above_valence_edge_in_hse06_ev": 3.1, "below_conduction_edge_in_hse06_ev": 1.14}], "states_in_hse06": [{"charge": "0", "unpaired_electrons": 0, "carriers": "some trapped elsewhere in the film", "lowest_of_the_charges_tried_at_fermi_levels": "below 1.96 eV", "formation_energy_in_r2scan_ev": 1.36, "bonds_of_the_added_Sc": "O at 2.04, O at 2.04, O at 2.05, O at 2.09, O at 2.11, O at 2.15 Å", "new_bonds_between_anions": ["O39–O75 at 1.45 Å"], "trapped_pairs": [{"what": "two holes, in a new bond", "mainly_on": [{"atom": "O39", "from_the_added_atom_angstrom": 4.8, "bonds": "O at 1.45, Nb at 2.04, Nb at 2.32 Å"}, {"atom": "O75", "from_the_added_atom_angstrom": 4.9, "bonds": "O at 1.45, Nb at 2.00, Nb at 2.18 Å"}]}], "other_minima": [{"uncorrected_energy_over_this_in_hse06_ev": 0.9, "unpaired_electrons": 0, "carriers": "on or beside the defect"}, {"uncorrected_energy_over_this_in_hse06_ev": 1.02, "unpaired_electrons": 0}, {"uncorrected_energy_over_this_in_hse06_ev": 1.12, "unpaired_electrons": 0, "carriers": "on or beside the defect"}, {"uncorrected_energy_over_this_in_hse06_ev": 1.39, "unpaired_electrons": 0, "carriers": "on or beside the defect"}], "unpaired_electrons_tried_in_either_method": [0, 2], "starts": {"HSE06": 5, "r²SCAN": 19}, "largest_force_ev_per_angstrom": 0.033, "relaxed_positions_of_atoms_that_moved_over_0.15_angstrom": {"Nb4": [6.69, 5.54, 1.16], "Nb8": [10.15, 8.52, 3.83], "Nb21": [2.65, 5.14, 4.47], "Nb23": [5.71, 2.88, 3.09], "Nb26": [10.5, 5.13, 5.1], "Nb28": [3.26, 1.86, 6.35], "O30": [1.98, 3.8, 3.26], "O35": [7.96, 2.53, 6.7], "O39": [4.1, 2.54, 4.29], "O43": [3.29, 11.73, 6.3], "O48": [1.13, 10.79, 5.0], "O51": [10.75, 7.38, 5.06], "O53": [5.43, 1.14, 2.47], "O54": [10.22, 3.42, 4.83], "O56": [7.24, 2.89, 3.93], "O59": [10.05, 10.35, 4.18], "O64": [10.47, 0.78, 5.35], "O69": [8.59, 7.6, 3.35], "O73": [1.08, 5.73, 5.09], "O75": [4.45, 3.94, 4.22], "O76": [5.05, 10.59, 4.76], "O82": [5.89, 3.8, 1.49], "O88": [6.57, 5.76, 3.18], "O96": [9.16, 1.13, 2.91], "O97": [2.96, 6.33, 3.13], "O101": [9.91, 0.4, 0.13]}}, {"charge": "−1", "unpaired_electrons": 1, "carriers": "on or beside the defect", "formation_energy_in_r2scan_ev": 3.1, "correction_included_in_hse06_ev": 0.1, "bonds_of_the_added_Sc": "O at 2.02, O at 2.03, O at 2.05, O at 2.09, O at 2.13, O at 2.20 Å", "atoms_with_most_spin": [{"atom": "O64", "spin": 0.9, "from_the_added_atom_angstrom": 2.2, "bonds": "Nb at 2.00, Sc at 2.20 Å"}], "other_minima": [{"uncorrected_energy_over_this_in_hse06_ev": -0.2, "unpaired_electrons": 1, "carriers": "some trapped elsewhere in the film"}, {"uncorrected_energy_over_this_in_hse06_ev": 0.33, "unpaired_electrons": 1}, {"uncorrected_energy_over_this_in_hse06_ev": 0.44, "unpaired_electrons": 1}, {"uncorrected_energy_over_this_in_hse06_ev": 1.22, "unpaired_electrons": 1, "carriers": "some trapped elsewhere in the film"}], "unpaired_electrons_tried_in_either_method": [1], "starts": {"HSE06": 5, "r²SCAN": 11}, "largest_force_ev_per_angstrom": 0.033, "relaxed_positions_of_atoms_that_moved_over_0.15_angstrom": {"Nb6": [0.52, 0.69, 4.14], "Nb16": [3.07, 10.43, 5.03], "Nb26": [10.66, 5.06, 5.1], "O48": [1.19, 10.79, 4.84], "O54": [10.24, 3.34, 4.87], "O59": [10.04, 10.42, 4.33], "O64": [10.43, 0.73, 5.39], "O83": [7.8, 0.24, 5.2], "O96": [9.13, 1.18, 2.9], "O101": [9.92, 0.45, 0.12]}}, {"charge": "−2", "unpaired_electrons": 0, "lowest_of_the_charges_tried_at_fermi_levels": "above 1.96 eV", "formation_energy_in_r2scan_ev": 3.68, "correction_included_in_hse06_ev": 0.28, "bonds_of_the_added_Sc": "O at 2.03, O at 2.04, O at 2.06, O at 2.08, O at 2.11, O at 2.15 Å", "unpaired_electrons_tried_in_either_method": [0, 2], "starts": {"HSE06": 2, "r²SCAN": 11}, "largest_force_ev_per_angstrom": 0.021, "relaxed_positions_of_atoms_that_moved_over_0.15_angstrom": {"Nb24": [8.27, 11.47, 2.19], "O54": [10.15, 3.47, 4.8], "O59": [10.06, 10.34, 4.25], "O96": [9.06, 1.18, 2.87], "O101": [9.87, 0.44, 0.08]}}], "notes_on_the_results": {"warnings": ["A later check found that this learned potential's quench tends to leave Nb₂O₅ too open. We haven't tested how that affects the defects."]}}